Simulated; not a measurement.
{"formula": "Cs2PaAt6", "space_group": "Fm-3m", "property": "electric field gradients and quadrupole couplings", "method": {"name": "r²SCAN+rVV10", "program": "dft", "known_error": "In our tests on 74 crystals, none a known magnet or with a U, 83 quadrupole couplings lay typically 10% from the measured ones, but small ones can be far off, and in four salts with nearly degenerate d orbitals Fe's Mössbauer splittings were mostly 1.6 to 3 times too large."}, "notes": ["The gradients are for atoms at rest. Vzz is the tensor's principal value of largest size.", "Spin–orbit coupling is left out, which can move the gradients at and beside Pa and At. In our tests it moved some heavy elements' by next to nothing, and Bi's in Bi₂Se₃ by over half.", "We haven't compared a gradient at At with measurement, so the known error doesn't cover it.", "The gradients are those of the magnetic state, whose order, uneven filling of the orbitals or slight distortion can give a site a gradient or an asymmetry that the structure's symmetry forbids. Where it makes a site's atoms differ, the largest is given.", "The remaining notes are on the crystal's structure and ground state.", "Nearly all the compounds of At from which the hull is built are copies of like elements' compounds, so a missing competing phase is likelier than usual.", "Few compounds of Pa have been made, so a missing competing phase is likelier than usual.", "Spin–orbit coupling, left out unless a result names it, is strong in At. In our r²SCAN tests it raised four astatides' formation energies by 0.2 eV per At atom, lowered KAtF₄'s by as much, and narrowed the astatides' gaps by up to 0.9 eV.", "A partly filled 5f shell has several states in r²SCAN, and a calculation can end in one that is up to 0.1 eV per atom above the lowest, with another gap and another ranking of the magnetic orders.", "With moments on an open 5f shell, the gap in r²SCAN+rVV10 was typically one to two thirds of HSE06's in our tests, both without spin–orbit coupling, which may narrow them.", "With spin–orbit coupling a gap in r²SCAN+rVV10 is usually too narrow, so it needn't be nearer the real one than the gap without.", "r²SCAN+rVV10 can choose the wrong magnetic order, or give one to a crystal that really has none."], "caution": "The crystal's structure or ground state is in some doubt; see the notes after the results.", "values": {"sites": {"Cs": {"Vzz_1e21_V_per_m2": 0.0}, "Pa": {"Vzz_1e21_V_per_m2": null}, "At": {"Vzz_1e21_V_per_m2": 16.1, "asymmetry": 0.0, "Vzz_axis": "along ⟨100⟩ (towards a neighbouring Pa)"}}}, "structure": {"cell": {"a": 12.153}, "sites": [["Cs", "8c", 0.25, 0.25, 0.25], ["Pa", "4a", 0, 0, 0], ["At", "24e", 0.2563, 0, 0]], "relaxed_in": "r²SCAN+rVV10", "starting_structure": "a guess, made by putting other elements into another crystal's structure, with its cell estimated from like compounds, by learned potentials and a fit to DFT's volumes"}, "ground_state": {"method": "r²SCAN+rVV10", "program": "dft", "energy_above_hull_meV_per_atom": 0, "magnetic_order": "antiferromagnetic"}, "notes_on_the_results": {"notes": ["In 10²¹ V/m², Vzz comes out as +0.01 (asymmetry 0.00) at Pa. That isn't given as a value, since the f shell may be partly filled, and this calculation can't be relied on for which of its orbitals are filled.", "Among the atoms of At, Vzz lies along 3 different directions.", "By Löwdin's projections, At's p orbital along the axis of Vzz holds 1.67 electrons, and the two across it 1.77 each on average. These counts move charge from anions to cations, so they compare only between sites with like neighbours, and to about 0.03 electron. In our tests an imbalance of under 0.2 electron followed the gradient poorly.", "The remaining notes are on the crystal's structure and ground state.", "The ground state's moments on protactinium are the spins alone, without the orbital moments that spin–orbit coupling brings. The real moments on protactinium, and their order, may be quite different, or they may vanish.", "The spins lie 8.6 Å or more apart and hardly couple, so they would be paramagnetic at all but the lowest temperatures.", "The ground state's band edges weren't searched for again with spin–orbit coupling, so its gap with that may be too wide."]}, "run_times": {"this_property": ["r²SCAN+rVV10 single point with electric field gradients (18 atoms, 54 k-points, spin-polarised): 47 s on 16 vCPUs (Intel Xeon).", "r²SCAN+rVV10 single point (18 atoms, 54 k-points, spin-polarised): 92 s on 16 vCPUs (Intel Xeon).", "Together these used 37 vCPU-minutes."]}}